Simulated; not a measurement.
{"formula": "Rb3Bi", "space_group": "P6_3/mmc", "property": "orbital make-up of the electronic states", "method": {"name": "r²SCAN+rVV10, with Löwdin's projections of the states", "program": "our DFT code", "known_error": "In our tests on 61 crystals, our DFT code and VASP agreed within 0.05 eV on a centre and 1 point on a share nine times in ten, but another choice of orbitals often changes a share by 10 to 60% of itself, and typically moves a centre by 0.1 eV, or by 0.3 for an early metal's d and 0.7 for a metal's p."}, "notes": ["Our DFT code projects the states on free atoms' orbitals, made orthogonal by Löwdin's method, and our own script averages over energy, so counts and shares are approximate.", "A shell's centre is the mean energy of the middle 80% of its filled states, over all its element's atoms, and its marks are the means around their 10% and 90% points. Its count includes its share of the bonds, so a formally empty shell has one too.", "Energies are from the valence-band top, and states are counted down to −17 eV. A shell may have gaps between its marks, so its centre is a mean and needn't be a level. Weight in a distant band can pull a mark far out, and the centre too.", "The shares of the highest filled and the lowest empty state are means over any states that are degenerate with them. Those within 0.3 eV can differ, since a flatter band nearby can outweigh that state.", "These states are calculated without spin–orbit coupling, which would split Bi 6p and Rb 4p, and could mix or swap the make-up of the band edges.", "The remaining notes are on the crystal's structure and ground state.", "Without spin–orbit coupling, the gap in r²SCAN+rVV10 of a compound of Pb, Bi or Po can be far wider than the real one, as it is in PbTe and Bi₂Te₃.", "With spin–orbit coupling a gap in r²SCAN+rVV10 is usually too narrow, so it needn't be nearer the real one than the gap without."], "caution": "Some of these results are doubtful; see the notes after them.", "structure": {"cell": {"a": 6.407, "c": 11.307}, "sites": [["Rb", "2b", 0, 0, 0.25], ["Rb", "4f", "1/3", "2/3", 0.5833], ["Bi", "2c", "1/3", "2/3", 0.25]], "relaxed_in": "r²SCAN+rVV10", "starting_structure": "a calculated one from the Materials Project"}, "values": {"filled_shells": {"Rb 4p": {"electrons_per_atom": 6.0, "centre_eV": -12.34, "lower_mark_eV": -12.6, "upper_mark_eV": -12.1}, "Bi 6s": {"electrons_per_atom": 1.8, "centre_eV": -8.97, "lower_mark_eV": -9.0, "upper_mark_eV": -8.9}, "Bi 6p": {"electrons_per_atom": 4.7, "centre_eV": -0.37, "lower_mark_eV": -0.9, "upper_mark_eV": -0.1}}, "shares_within_0.3_eV_of_the_valence_band_top_percent": {"Bi 6p": 90, "the rest": 10}, "shares_within_0.3_eV_of_the_conduction_band_bottom_percent": {"Bi 6p": 16, "Bi 6s": 13, "the rest": 71}, "shares_of_the_highest_filled_state_percent": {"Bi 6p": 95, "the rest": 5}, "shares_of_the_lowest_empty_state_percent": {"Bi 6s": 16, "the rest": 84}}, "ground_state": {"method": "r²SCAN+rVV10", "program": "our DFT code", "energy_above_hull_meV_per_atom": 0, "magnetic_order": "none"}, "notes_on_the_results": {"notes": ["The highest energy at which Rb 4p holds most of the states is −12.03 eV, and the next band begins 2.90 eV above that.", "At the conduction-band bottom the band is so light that few k-points lie near it, so the shares within 0.3 eV of it may be off by 10 points.", "The rest of the states lies in shells that aren't named, such as most elements' outer s, or in no orbital, as between the atoms. At the conduction-band bottom it is so large that the named shells are a poor description. Most metals' empty p shells aren't projected on, so their neighbours' counts and shares take in part of that weight."]}, "run_times": {"this_property": ["Our DFT code, r²SCAN+rVV10 single point with density of states (8 atoms, 108 k-points, 500-point k-mesh for the density of states): 14 s on 16 vCPUs (AMD EPYC)."]}}